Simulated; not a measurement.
{"formula": "CsKCo2Br6", "space_group": "C2/c", "property": "magnetic ground state among collinear orders", "method": {"name": "r²SCAN+U+rVV10 (U = 2.3 eV on Co)", "program": "dft", "known_error": "On oxides and halides with a U in our tests, it told rightly whether a magnet has a net moment or is an antiferromagnet in 158 of 184, missed measured ordered moments by 0.3 μB on average, and gave an order to 10 of 11 that really have none. Its competing phases and elements may have used any of our builds. Put on one zero, their energies agreed within 0.13 meV per atom in nine of ten, but about one magnetic run in fifty ended in another state."}, "notes": ["The moments are spins alone, and a site's is that within a sphere whose radius is about 0.4 of its atom's shortest bond.", "A label such as Br1 counts that element's sites, in the structure's order.", "In our tests on five chlorides and bromides, the gap in r²SCAN with a U was up to 1.5 eV too narrow."], "caution": "Some of these results are doubtful; see the notes after them.", "structure": {"cell": {"a": 14.476, "b": 13.255, "c": 7.557, "beta": 105.54}, "sites": [["Cs", "4e", 0, 0.1897, 0.25], ["K", "4e", 0, 0.6155, 0.25], ["Co", "8f", 0.2145, 0.0839, 0.7524], ["Br", "8f", 0.1157, 0.4244, 0.168], ["Br", "8f", 0.1378, 0.0316, -0.004], ["Br", "8f", 0.1696, 0.2545, 0.6797]], "relaxed_in": "r²SCAN+U+rVV10 (U = 2.3 eV on Co)", "starting_structure": "a calculated one from the Alexandria database"}, "values": {"magnetic_order": "antiferromagnetic", "kind_of_order_is_decided_in_this_method": true, "net_moment_μB_per_formula_unit": 0.0, "site_moments_μB": {"Co": [2.59, -2.59], "Br1": [0.04, -0.04], "Br3": [0.05, -0.05]}, "list_of_orders": [{"order": "spins opposed in all of the Co–Co pairs at 4.38 Å, all at 5.69 Å and all at 6.20 Å", "energy_meV_per_magnetic_atom": -12.0}, {"order": "the ground state's order (spins opposed in all of the Co–Co pairs at 4.38 Å, none at 5.69 Å and all at 6.20 Å)", "energy_meV_per_magnetic_atom": -12.0}, {"order": "spins opposed in all of the Co–Co pairs at 4.38 Å, all at 5.69 Å and none at 6.20 Å", "energy_meV_per_magnetic_atom": -11.9}, {"order": "spins opposed in all of the Co–Co pairs at 4.38 Å, none at 5.69 Å and none at 6.20 Å", "energy_meV_per_magnetic_atom": -11.9}, {"order": "parallel spins", "energy_meV_per_magnetic_atom": 0}]}, "ground_state": {"method": "r²SCAN+U+rVV10", "program": "dft", "energy_above_hull_meV_per_atom": 57}, "notes_on_the_results": {"notes": ["By their coarse meshes of k-points, the list's energies can be several meV off.", "Spins are opposed in all of the Co–Co pairs at 4.38 Å and in none at 5.69 Å. The spins form (110) layers 1.6 to 3.9 Å apart, two up and two down.", "This is the lowest state found from 16 collinear starts. The list's distances and energies, per Co, are from rougher runs with fewer k-points, on the structure relaxed from parallel spins. With the full k-points, and relaxed only where that promised a gain, this state lies 12.0 meV per Co below parallel spins. Relaxing this order promised next to no gain, so its structure is the one to which the parallel start relaxed. The list leaves out further states, from −6.2 up.", "The electrons with a U may settle in several states, and this is the lowest that a search found in this cell."]}}